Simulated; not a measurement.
{"formula": "Fe3C", "space_group": "Pnma", "property": "the elastic constants, and the bulk, shear and Young's moduli", "method": {"name": "small strains, starting from the crystal as relaxed in revPBE+D3", "program": "our DFT code", "run_in": "revPBE+D3", "as_run": ["Our DFT code strained the relaxed crystal, in revPBE+D3."], "in_general": "The cell is strained slightly along each independent direction, its atoms are relaxed, and the elastic constants are read from the stresses, in the ground state's own method and magnetic order. The moduli are Hill's means for a dense polycrystal at 0 K. They say how a perfect crystal gives at first, and nothing of when it yields or breaks. Our DFT code, VASP or ABINIT gives the forces and stresses, and our own scripts fit the constants to them. Outside our DFT code they also relax the atoms, and they correct VASP's stress for its cutoff."}, "notes": ["Our DFT code strained the relaxed crystal, in revPBE+D3."], "caution": "Some of these results are doubtful; see the notes after them.", "structure": {"cell": {"a": 4.983, "b": 6.651, "c": 4.421}, "sites": [["Fe", "4c", 0.0347, 0.25, 0.1601], ["Fe", "8d", 0.1779, 0.0669, 0.6667], ["C", "4c", 0.3781, 0.25, 0.9362]], "relaxed_in": "revPBE+D3", "starting_structure": "a measured one from the Crystallography Open Database"}, "values": {"bulk_modulus_in_GPa": 226, "shear_modulus_in_GPa": 87, "Young's_modulus_in_GPa": 231}, "notes_on_the_results": {"notes": ["Elastic constants in GPa (atoms relaxed under strains of about 2%, x along a and y in the plane of a and b): C₁₁ = 386, C₁₂ = 167, C₁₃ = 138, C₂₂ = 372, C₂₃ = 184, C₃₃ = 313, C₄₄ = 28.1, C₅₅ = 143, C₆₆ = 150.", "A polycrystal, by Hill's mean: bulk modulus 226 GPa, shear modulus 86.8 GPa, Young's modulus 231 GPa, Poisson's ratio 0.33. The crystal is so anisotropic that the mean is only a rough guide, since Reuss's and Voigt's bounds put the shear modulus between 70.6 and 103 GPa."]}, "run_times": {"this_calculation": ["Our DFT code, revPBE+D3 relaxation in a fixed cell for the elastic constants, 7 runs (16 atoms, 1,512 k-points, spin-polarised): from 1.9 min (3 steps) to 12 min (5 steps) on 16 vCPUs, summing to 51 min."]}}